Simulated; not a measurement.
{"material": "amorphous SiO₂/largely crystalline HfO₂ with an oxide layer of 50% Ac and 50% Zr", "family": "dipole layers between amorphous silica and largely crystalline hafnia", "design": {"dopant": "Zr", "codopant": "Ac", "share": 50}, "added_cations_1e14_per_cm2": {"Ac": 3.63, "Zr": 3.63}, "method": "Learned potentials made this structure. NEP89 quenched the two films, and PET-MAD relaxed them, and then, with every mass set to 25 u, melted the middle of the stack at 5000 K, held it at 3200 K for 4.5 ps, cooled it to 1400 K in 9 ps and then to 100 K, and relaxed it. r²SCAN at 500 eV (PAW, Γ point, dipole correction) then relaxed it for up to 12 steps, towards 0.12 eV/Å. Atoms tagged 0 stayed where the potentials put them, and those tagged 2 moved as one body. The undoped stacks' and crystalline oxides' values were calculated beforehand in the DFT code, with the same PAW files. A threshold shift is the vacuum step of a blank, which is the same stack with a layer of HfO₂, less this stack's.", "check_against_measurements": "This method missed its check: for six elements, differences between mean shifts were 0.32 V off, where 0.25 was allowed and predicting no change gives 0.44. That supports a large change's direction, and not its size. The other quantities are unchecked. No measured shift was compared for Ac. No measured shift was compared for Zr.", "limits": "There is no silicon channel, gate metal or fixed charge, and the layer was put at the interface by hand. The potentials have no explicit long-range electrostatics. PET-MAD's energies favour large dipoles more than r²SCAN's do, so it probably exaggerates differences between layers. The slab's free faces can set its gap. The melt's height is fixed by an assumed volume for each oxide, which the added thickness mostly repeats.", "note": "This is one small glass. Its step scatters from glass to glass by 0.6 to 1.2 V, depending on the layer, so only the mean of many is a prediction. A state's shares are as the DFT code divides it among the atoms, and another division would give other shares.", "zero_of_the_shifts": "The blank only adds HfO₂ to HfO₂, which should shift nothing, yet its vacuum step lies 0.26 ± 0.05 V from that of the stack with no layer, for an unknown cause. So the zero of these shifts is unsure by about that much, and those from the blank were mostly more negative than the measured ones.", "threshold_shift_of_all_cells_V": {"mean": -0.488, "standard_error": 0.071, "cells": 126, "mean_from_the_stack_with_no_layer": -0.225}, "r2SCAN": {"vacuum_step_hafnia_less_silica_eV": 0.593, "slab_gap_eV": 2.94, "highest_filled_state_shares": {"O": 0.96, "Si": 0.0, "Hf": 0.04, "Ac": 0.0, "Zr": 0.0}, "lowest_empty_state_shares": {"O": 0.55, "Si": 0.45, "Hf": 0.0, "Ac": 0.0, "Zr": 0.0}, "threshold_shift_V": -1.389, "largest_force_left_eV_per_angstrom": 0.088, "dopants": {"Ac": {"effective_coordination_number": 5.44, "oxygen_bond_angstrom": 2.522, "share_of_its_oxygens_on_Si": 0.35, "share_of_its_oxygens_on_Hf": 0.55}, "Zr": {"effective_coordination_number": 5.38, "oxygen_bond_angstrom": 2.087, "share_of_its_oxygens_on_Si": 0.57, "share_of_its_oxygens_on_Hf": 0.43}}, "Si_O_Si_bridges": 40, "oxygens_on_one_Si": 15, "O_O_bonds": 0}, "structure_from_the_learned_potentials": {"cell_angstrom": [10.5, 10.5, 30.0], "elements": "O Si O O Si O O O Si O O O Si Si O O Si O O Si Si Si O O O O O O O Si Si O O Si O Si Si O Si O O O O O O O Si O O Si O Si O Si O Si O O O Si O O O Si O O Si Si O O O O O O Hf O O Hf O Hf O Hf O O Hf O O O O O O Hf O O Hf Hf O O Hf O Hf O O O O O O Hf Hf Hf O Hf O Hf Hf O Hf O O O O Hf O O O Hf Hf O O Hf O O O Hf O O Hf O O O Hf O O O O O O Ac Ac Zr O O Ac Zr Zr Zr O O O O O O O O Ac O", "tags": "1110100111100111100000000110110111001101000010001111101001101001000010112221222212112121221121211111221121111122211211221122122112221211122212211111111111111111111111", "positions_angstrom": [[2.232, 3.184, 16.907], [1.176, 2.712, 15.794], [6.017, 6.207, 9.395], [5.727, 4.44, 7.577], [2.975, 8.177, 11.263], [9.86, 3.636, 6.177], [4.069, 10.345, 7.916], [7.197, 9.449, 12.665], [3.071, 4.13, 13.865], [6.845, 3.756, 9.873], [3.184, 7.464, 12.672], [3.89, 1.062, 5.573], [5.192, 7.603, 6.361], [7.151, 2.151, 10.017], [0.927, 5.176, 10.452], [3.256, 5.722, 9.333], [1.71, 6.214, 9.516], [2.062, 2.992, 5.926], [9.553, 6.292, 6.335], [6.739, 4.906, 8.734], [4.602, 10.347, 6.37], [10.162, 10.208, 6.803], [0.714, 2.523, 8.113], [4.682, 3.587, 5.489], [3.867, 2.398, 7.832], [10.071, 2.913, 15.977], [2.246, 1.581, 12.505], [0.279, 1.008, 6.006], [8.712, 1.957, 9.364], [8.801, 8.924, 9.436], [3.622, 2.554, 6.212], [0.235, 3.409, 12.165], [4.682, 0.632, 12.698], [8.476, 8.468, 12.508], [6.201, 0.14, 6.538], [4.479, 6.776, 9.205], [1.124, 4.773, 12.028], [0.544, 1.384, 10.535], [4.22, 1.172, 8.858], [3.448, 1.286, 10.231], [7.399, 4.626, 5.601], [4.439, 8.884, 5.663], [8.222, 4.952, 8.048], [5.248, 6.187, 5.566], [5.867, 1.383, 9.266], [1.017, 6.368, 8.042], [5.783, 4.693, 5.984], [9.318, 7.638, 8.671], [1.385, 1.121, 15.512], [5.71, 3.707, 15.036], [2.749, 9.737, 11.521], [3.38, 0.704, 11.744], [7.212, 0.468, 17.388], [8.778, 4.847, 6.501], [5.873, 9.984, 14.866], [7.301, 9.563, 7.04], [8.658, 9.953, 6.262], [0.68, 5.915, 13.086], [1.751, 7.649, 10.3], [10.303, 7.266, 7.426], [7.193, 1.71, 11.585], [10.142, 0.188, 8.357], [4.367, 7.405, 7.731], [0.663, 1.839, 12.114], [7.586, 9.566, 8.643], [0.325, 8.695, 6.772], [10.347, 1.604, 9.124], [0.586, 2.57, 6.498], [10.288, 0.957, 13.095], [6.732, 8.081, 6.638], [9.049, 8.964, 10.961], [4.339, 7.896, 10.374], [8.687, 9.454, 22.497], [5.187, 6.731, 22.696], [1.688, 8.205, 24.082], [7.971, 6.948, 12.571], [3.429, 1.809, 24.506], [10.434, 0.369, 22.976], [5.18, 4.202, 22.499], [10.434, 5.618, 22.982], [8.337, 6.119, 18.727], [5.189, 8.204, 24.086], [4.986, 3.452, 19.107], [5.363, 6.155, 18.633], [6.935, 0.367, 22.983], [5.092, 0.484, 19.195], [6.933, 1.807, 24.511], [2.367, 3.982, 19.515], [10.437, 9.5, 24.449], [1.685, 6.73, 22.694], [8.86, 9.094, 19.317], [8.875, 2.25, 20.606], [1.684, 1.481, 22.69], [9.833, 10.109, 16.761], [8.681, 2.954, 24.087], [10.364, 10.382, 18.765], [8.316, 0.45, 14.863], [3.92, 8.305, 19.518], [8.353, 2.001, 16.685], [3.469, 9.7, 17.381], [1.682, 2.953, 24.083], [6.94, 9.5, 24.459], [2.962, 6.251, 17.628], [5.067, 4.077, 16.469], [3.437, 7.061, 24.506], [6.198, 8.668, 17.608], [3.387, 5.557, 14.542], [6.876, 4.715, 18.833], [1.587, 2.491, 20.493], [4.344, 7.794, 17.447], [10.434, 1.806, 24.507], [3.435, 5.618, 22.981], [8.686, 6.731, 22.695], [5.366, 2.039, 20.448], [5.17, 7.002, 20.507], [8.684, 1.484, 22.693], [8.486, 7.218, 20.32], [10.198, 6.372, 20.88], [3.439, 9.503, 24.457], [10.438, 7.058, 24.51], [10.371, 3.445, 20.49], [6.882, 9.938, 19.164], [5.192, 9.451, 22.501], [5.185, 1.48, 22.697], [7.168, 3.236, 20.211], [8.688, 8.204, 24.083], [6.934, 5.616, 22.984], [3.536, 5.968, 20.946], [1.618, 1.158, 18.899], [3.434, 0.367, 22.98], [6.925, 4.249, 24.46], [1.691, 9.452, 22.496], [3.396, 1.23, 20.86], [5.181, 2.955, 24.085], [7.049, 0.766, 20.811], [10.37, 0.753, 20.824], [3.07, 10.233, 19.256], [8.676, 4.203, 22.502], [6.939, 7.057, 24.511], [1.682, 4.202, 22.5], [7.367, 9.429, 16.011], [10.427, 4.249, 24.456], [3.43, 4.252, 24.457], [9.115, 1.607, 18.656], [7.663, 3.7, 17.319], [6.697, 2.382, 14.971], [6.67, 8.377, 20.418], [1.636, 6.62, 19.71], [9.068, 5.866, 14.704], [3.574, 4.309, 17.849], [2.699, 4.39, 12.29], [1.346, 9.078, 19.238], [5.588, 7.094, 13.7], [1.976, 7.107, 14.527], [10.427, 10.262, 14.742], [6.747, 0.81, 13.355], [1.661, 9.159, 14.55], [9.62, 8.682, 13.619], [4.397, 3.209, 14.099], [1.692, 3.511, 14.467], [6.482, 4.972, 14.377], [7.473, 7.567, 15.327], [3.973, 7.916, 15.464], [0.493, 6.69, 15.677], [3.527, 0.031, 15.153], [6.893, 5.848, 20.848]]}, "structure_after_r2SCAN": {"cell_angstrom": [10.5, 10.5, 30.0], "elements": "O Si O O Si O O O Si O O O Si Si O O Si O O Si Si Si O O O O O O O Si Si O O Si O Si Si O Si O O O O O O O Si O O Si O Si O Si O Si O O O Si O O O Si O O Si Si O O O O O O Hf O O Hf O Hf O Hf O O Hf O O O O O O Hf O O Hf Hf O O Hf O Hf O O O O O O Hf Hf Hf O Hf O Hf Hf O Hf O O O O Hf O O O Hf Hf O O Hf O O O Hf O O Hf O O O Hf O O O O O O Ac Ac Zr O O Ac Zr Zr Zr O O O O O O O O Ac O", "tags": "1110100111100111100000000110110111001101000010001111101001101001000010112221222212112121221121211111221121111122211211221122122112221211122212211111111111111111111111", "positions_angstrom": [[1.915, 3.237, 16.702], [0.793, 2.695, 15.684], [6.022, 6.221, 9.367], [5.727, 4.44, 7.577], [2.895, 8.192, 11.201], [9.86, 3.636, 6.177], [4.069, 10.345, 7.916], [6.96, 9.456, 12.493], [2.708, 4.141, 13.924], [6.823, 3.754, 9.856], [2.949, 7.429, 12.586], [3.89, 1.062, 5.573], [5.192, 7.603, 6.361], [7.148, 2.153, 10.004], [0.855, 5.222, 10.408], [3.25, 5.726, 9.336], [1.701, 6.223, 9.507], [2.062, 2.992, 5.926], [9.553, 6.292, 6.335], [6.739, 4.906, 8.734], [4.602, 10.347, 6.37], [10.162, 10.208, 6.803], [0.714, 2.523, 8.113], [4.682, 3.587, 5.489], [3.867, 2.398, 7.832], [9.707, 2.982, 15.829], [2.079, 1.544, 12.485], [0.279, 1.008, 6.006], [8.7, 1.973, 9.317], [8.751, 8.878, 9.459], [3.622, 2.554, 6.212], [0.061, 3.391, 11.978], [4.546, 0.803, 12.579], [8.214, 8.438, 12.455], [6.201, 0.14, 6.538], [4.479, 6.776, 9.205], [0.924, 4.779, 11.984], [0.498, 1.303, 10.525], [4.22, 1.172, 8.858], [3.342, 1.357, 10.154], [7.399, 4.626, 5.601], [4.439, 8.884, 5.663], [8.222, 4.952, 8.048], [5.248, 6.187, 5.566], [5.848, 1.378, 9.258], [1.017, 6.368, 8.042], [5.783, 4.693, 5.984], [9.318, 7.638, 8.671], [0.985, 1.097, 15.518], [5.374, 3.792, 15.055], [2.735, 9.761, 11.432], [3.242, 0.773, 11.657], [6.761, 0.608, 17.243], [8.778, 4.847, 6.501], [5.63, 9.97, 14.692], [7.301, 9.563, 7.04], [8.658, 9.953, 6.262], [0.408, 5.905, 13.016], [1.718, 7.708, 10.174], [10.303, 7.266, 7.426], [7.176, 1.717, 11.55], [10.142, 0.188, 8.357], [4.367, 7.405, 7.731], [0.496, 1.831, 12.091], [7.586, 9.566, 8.643], [0.325, 8.695, 6.772], [10.347, 1.604, 9.124], [0.586, 2.57, 6.498], [10.062, 0.975, 13.031], [6.732, 8.081, 6.638], [8.964, 8.895, 10.977], [4.312, 7.884, 10.385], [7.985, 9.615, 22.222], [4.485, 6.892, 22.421], [0.986, 8.366, 23.807], [7.689, 6.931, 12.5], [2.727, 1.97, 24.231], [9.732, 0.53, 22.701], [4.478, 4.363, 22.224], [9.732, 5.779, 22.708], [7.564, 6.286, 18.392], [4.488, 8.365, 23.811], [4.232, 3.75, 19.031], [4.689, 6.328, 18.333], [6.233, 0.528, 22.708], [4.462, 0.744, 18.892], [6.231, 1.968, 24.236], [1.602, 4.26, 19.15], [9.735, 9.661, 24.174], [0.983, 6.892, 22.419], [8.176, 9.212, 19.084], [8.211, 2.387, 20.33], [0.982, 1.642, 22.415], [9.272, 9.988, 16.602], [7.979, 3.115, 23.812], [9.712, 10.488, 18.619], [8.012, 0.558, 14.747], [3.324, 8.531, 19.327], [7.925, 2.147, 16.467], [2.875, 9.864, 17.148], [0.98, 3.114, 23.808], [6.238, 9.662, 24.184], [2.319, 6.509, 17.401], [4.85, 4.22, 16.558], [2.735, 7.222, 24.231], [5.642, 8.828, 17.386], [2.904, 5.529, 14.699], [6.2, 4.812, 18.312], [0.971, 2.737, 20.183], [3.759, 7.984, 17.266], [9.732, 1.967, 24.232], [2.733, 5.779, 22.706], [7.984, 6.892, 22.42], [4.714, 2.247, 20.197], [4.512, 7.105, 20.246], [7.982, 1.645, 22.418], [7.764, 7.302, 20.03], [9.471, 6.462, 20.593], [2.737, 9.664, 24.182], [9.736, 7.219, 24.235], [9.724, 3.551, 20.329], [6.19, 10.077, 18.967], [4.49, 9.612, 22.226], [4.483, 1.641, 22.422], [6.552, 3.323, 19.665], [7.986, 8.366, 23.808], [6.232, 5.777, 22.709], [2.859, 6.107, 20.671], [0.952, 1.346, 18.674], [2.732, 0.528, 22.705], [6.223, 4.41, 24.185], [0.989, 9.613, 22.221], [2.74, 1.439, 20.587], [4.479, 3.116, 23.81], [6.377, 0.953, 20.568], [9.611, 0.82, 20.577], [2.444, 10.441, 18.987], [7.974, 4.364, 22.227], [6.237, 7.218, 24.236], [0.98, 4.363, 22.225], [7.092, 9.476, 15.987], [9.725, 4.41, 24.181], [2.728, 4.413, 24.182], [8.637, 1.796, 18.397], [7.379, 3.961, 16.916], [6.329, 2.448, 14.918], [5.996, 8.511, 20.206], [0.959, 6.863, 19.495], [8.696, 5.828, 14.722], [2.981, 4.601, 17.659], [2.492, 4.411, 12.32], [0.747, 9.283, 19.022], [5.342, 7.262, 13.645], [1.612, 7.175, 14.435], [10.111, 10.24, 14.674], [6.552, 0.806, 13.282], [1.342, 9.232, 14.342], [9.296, 8.683, 13.601], [4.003, 3.217, 14.267], [1.304, 3.404, 14.302], [6.064, 5.038, 14.304], [7.164, 7.622, 15.289], [3.565, 8.031, 15.277], [0.113, 6.838, 15.567], [3.232, 0.166, 14.936], [6.203, 5.956, 20.577]]}, "run_times": ["melt and quench of 2 cells with the learned potential PET-MAD, 64 runs (166 atoms): 3,029 to 5,940 s each on 4 vCPUs (AMD EPYC, Intel Xeon).", "r²SCAN relaxation, 128 runs (166 atoms): 300 to 3,095 s each on 16 vCPUs (AMD EPYC, Intel Xeon).", "HSE06 single point, 4 runs (166 atoms): 790 to 1,558 s each on 16 vCPUs (AMD EPYC, Intel Xeon)."]}